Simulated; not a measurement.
{"formula": "GaAlGe", "space_group": "F-43m", "property": "band gap", "method": {"name": "HSE06, without phonons or spin–orbit coupling", "program": "dft", "known_error": "In our tests HSE06 closed several narrow gaps, of up to 0.3 eV, and an optical one of 0.75 eV. A zero can also be false where the real crystal has a lower symmetry."}, "values": {"band_gap_eV": 0.0}, "structure": {"cell": {"a": 6.197}, "sites": [["Ga", "4a", 0, 0, 0], ["Al", "4c", 0.25, 0.25, 0.25], ["Ge", "4b", 0.5, 0.5, 0.5]], "relaxed_in": "r²SCAN", "starting_structure": "a calculated one from the Alexandria database"}, "ground_state": {"method": "r²SCAN", "program": "dft", "energy_above_hull_meV_per_atom": 152, "band_gap_eV": 0.0, "magnetic_order": "none"}, "notes_on_the_results": {"notes": ["The valence and conduction bands overlap, by at least 0.20 eV."]}, "run_times": {"this_property": ["HSE06 single point with band energies (3 atoms, 6×6×6 k-mesh, bands at 10 k-points): 13 s on 16 vCPUs (AMD EPYC)."]}}